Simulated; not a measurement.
{"formula": "PbRhH2F8", "space_group": "C2/m", "property": "effective masses", "method": {"name": "r²SCAN+rVV10 without spin–orbit coupling or phonons, as the bare bands' conductivity masses, averaged over each edge's carriers at 300 K", "program": "The DFT code and BoltzTraP2 26.3.1"}, "notes": ["A carrier's mass is the harmonic mean over directions.", "The distance to the next band is the least at one k-point, among the states within 0.1 eV of the edge.", "The masses are averaged over magnetic domains.", "Spin–orbit coupling on its heavy atoms can change the masses markedly.", "The moments are held in their order, which a real crystal may have lost at 300 K. Another order, even of nearly the same energy, can halve or double a heavy mass.", "The remaining notes are on the crystal's structure and ground state.", "Without a U, the gap in r²SCAN+rVV10 of a compound with moments on an open d shell can be several times too narrow.", "The magnetic orders were compared without spin–orbit coupling, which is strong on Rh, and can change which is lowest.", "r²SCAN+rVV10 can choose the wrong magnetic order, or give one to a crystal that really has none."], "caution": "Some of these results are doubtful; see the notes after them.", "structure": {"cell": {"a": 8.268, "b": 5.32, "c": 7.03, "beta": 101.61}, "sites": [["Pb", "2a", 0, 0, 0], ["Rh", "2c", 0, 0, 0.5], ["H", "4i", 0.2909, 0, 0.768], ["F", "4i", 0.2343, 0, 0.5607], ["F", "4i", 0.3085, 0, 0.912], ["F", "8j", -0.0062, 0.2432, 0.296]], "relaxed_in": "r²SCAN+rVV10", "starting_structure": "a calculated one from the Alexandria database"}, "values": {"electron_mass_mₑ": 18, "electron_masses_by_direction_mₑ": {"at 2° from [10−1]": 13, "at 12° from [101]": 17, "along b": 34}, "electron_density_of_states_mass_mₑ": 11, "effective_density_of_conduction_states_at_300_K_per_cm3": 9.4e+20, "distance_to_the_next_conduction_band_of_its_spin_eV": 2.0, "hole_mass_mₑ": 2.4, "hole_masses_by_direction_mₑ": {"along c": 0.87, "along b": 13, "normal to the bc plane": 20}, "hole_density_of_states_mass_mₑ": 4.7, "effective_density_of_valence_states_at_300_K_per_cm3": 2.5e+20, "distance_to_the_next_valence_band_of_its_spin_eV": 0.23}, "ground_state": {"method": "r²SCAN+rVV10", "program": "dft", "energy_above_hull_meV_per_atom": 67, "magnetic_order": "antiferromagnetic"}, "notes_on_the_results": {"notes": ["The gap of these bands, 0.23 eV, is well under HSE06's, 1.88, so their edges may be other states than the real ones, or have other shapes.", "The magnetic cell is twice as large as the crystal's primitive cell. That folds the bands, so the next band can be the same one, brought from another wavevector."], "on_the_method": {"known_error": "We have no test on magnets or on bands as narrow as its electrons', whose masses depend strongly on the functional, and whose real carriers often hop as small polarons."}}, "run_times": {"this_property": ["r²SCAN+rVV10 single point with band energies, 5 runs (24 atoms, 144 k-points, spin-polarised): from 35 s (bands at 91 k-points) to 1.9 min (bands at 302 k-points) on 16 vCPUs (Intel Xeon), summing to 6.6 min.", "BoltzTraP2, band interpolation and Boltzmann transport (24 atoms, 8 bands, 621 irreducible k-points): 10 s on 4 vCPUs (AMD EPYC).", "Together these used 1.8 vCPU-hours."]}}